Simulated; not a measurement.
{"subject": "β-Ga₂O₃ with Se on 4.17% of the Ga sites (1.6×10²¹ cm⁻³)", "series": ["Dopants on 4.17% of the Ga sites of β-Ga₂O₃ (1.6×10²¹ cm⁻³)", "Se on Ga in β-Ga₂O₃"], "host": {"name": "β-Ga₂O₃", "space_group": "C2/m", "conventional_vectors_ang": {"a": [12.256, 0.0, 0.005], "b": [0.0, 3.04, 0.0], "c": [-1.389, 0.0, 5.641]}, "about": "Its lattice was relaxed beforehand in our DFT code, with r²SCAN.", "conduction_edge_at": "Γ", "valence_edge_at": "a point 0.70 Å⁻¹ from Γ"}, "cell": {"about": "One neutral dopant in a periodic cell with the undoped lattice, so the dopants form an ordered array, all of them substitutional, with no pairs, clusters or compensating defects. It doesn't show whether so much can be dissolved, or how much of it would be active in a real sample. In particular, one neutral dopant can't form a negative DX centre by taking another's electron.", "formula": "Ga23O36Se", "nearest_dopants_apart_ang": 8.7, "vectors_ang": [[4.74, 4.56, 5.643], [-4.74, 4.56, -5.643], [-7.517, 4.56, 5.638]]}, "structure": {"method": "r²SCAN in VASP 6.6.1 (our patched build), on a k-mesh of 3×3×3, through Γ, with our own optimiser. PBEsol first relaxed 12 starts with no symmetry in a cell of 60 atoms: the dopant on each of the 2 distinct sites, and on the best one or two, with its neighbours moved out or in, with a bond broken in either of two ways, and shaken. r²SCAN then relaxed the lowest few there, each with the symmetry that it nearly had, and the best once more with no symmetry and a bond stretched. That search was repeated in a cell of 30 atoms, where free electrons cost more, and its best form, if new, was tried too. A form with less symmetry is taken only if it's lower by about 0.03 eV. In r²SCAN, a dopant whose valence differs from the replaced atom's began with a moment, and unless one is given lost it, or was lower without it. A hybrid's own relaxation, which wasn't run, might trap a carrier that this leaves free.", "known_error": "The search can miss a lower form for a dopant with two or more spare electrons. ", "site": "Ga 4i, beside 4 O", "point_group": "m", "keeps_the_site's_symmetry": true, "dopant's_move_ang": 0.4, "bonds_ang": ["O 1.838", "O 1.938", "O 1.938", "O 2.463"], "moment_bohr_magnetons": 1.0, "the_replaced_atom's_bonds_ang": ["O 1.836", "O 1.841", "O 1.841", "O 1.869"], "atoms_near_the_dopant_ang": ["Se 0.000 0.000 0.000", "O 0.883 0.000 1.613", "O -0.746 1.678 -0.619", "O -0.746 -1.678 -0.619", "O 1.746 0.000 -1.737", "O -2.972 0.000 0.271", "O -1.458 -1.509 2.288", "O -1.458 1.509 2.288", "Ga 0.379 3.079 -0.254", "Ga 0.379 -3.079 -0.254", "Ga 0.408 1.552 2.756", "Ga 0.408 -1.552 2.756", "Ga -2.657 -1.541 -0.874", "Ga -2.657 1.541 -0.874", "Ga -2.496 0.000 2.051", "O -2.436 0.000 -2.265", "O 0.797 3.026 1.532", "O 0.797 -3.026 1.532", "O 3.157 1.528 0.277", "O 3.157 -1.528 0.277", "Ga 3.470 0.000 -0.889", "O -0.097 -1.520 -3.330", "O -0.097 1.520 -3.330", "Ga -1.096 0.000 -3.590", "Ga 1.830 1.490 -2.991", "Ga 1.830 -1.490 -2.991", "O 1.657 3.053 -1.584", "O 1.657 -3.053 -1.584", "O 0.247 0.000 4.071"], "other_forms": [{"energy_over_it_eV": 0.04, "site": "Ga 4i, beside 4 O", "point_group": "1", "keeps_the_site's_symmetry": false, "dopant's_move_ang": 0.46, "bonds_ang": ["O 1.794", "O 1.849", "O 2.071", "O 2.331"]}, {"energy_over_it_eV": 0.29, "site": "Ga 4i, beside 4 O", "point_group": "m", "keeps_the_site's_symmetry": true, "dopant's_move_ang": 0.44, "bonds_ang": ["O 1.846", "O 1.939", "O 1.939", "O 2.478"]}, {"energy_over_it_eV": 0.44, "site": "Ga 4i, beside 6 O", "point_group": "m", "keeps_the_site's_symmetry": true, "dopant's_move_ang": 0.1, "bonds_ang": ["O 1.842", "O 1.842", "O 1.936", "O 2.141", "O 2.297", "O 2.297"]}], "notes": ["Another site or form lies close, and the other methods might prefer it."]}, "lattice_strain": {"method": "r²SCAN in VASP 6.6.1 (our patched build): the doped cell's stress, less the undoped cell's and corrected for the plane waves' cutoff and the forces left on its atoms, over the host's stiffness. This is the strain that would free the cell, to first order, averaged over the dopant's orientations. It includes the free carriers' own effect. The bands below are at the undoped lattice, and the gap's further change is the undoped host's under this strain, in r²SCAN.", "known_error": "Against measured lattices, for 17 dopants in Si, Ge, diamond, GaAs, GaSb and two oxides, the median error in the strain over the dopants' density was 0.25 Å³, or 9%, with every sign right, which passed our check. In those oxides, Nb's in SrTiO₃ was 1% too large, and Sn's in In₂O₃ 37% too small. It has no layered host.", "mean_linear_strain_percent": 0.443, "by_axis_percent": {"along a": 0.356, "along b": 0.426, "normal to a and b": 0.547}, "linear_strain_over_the_dopants'_density_ang3": 2.79, "gap's_further_change_eV": -0.106}, "bands": {"method": "Each method is a self-consistent run in VASP 6.6.1 (our patched build) on the structure above, with a Gaussian smearing of 0.08 eV and no spin–orbit coupling. Our own script unfolds its orbitals by projecting them on the host's Bloch states. A doped cell's band edge is where most of the weight of the host's edge state has gone, so the dopant's own states may lie in the gap beyond it. Where the dopant splits degenerate states, an edge or valley is the mean of those that fold onto one k-point of the cell. Changes are from the same cell with no dopant, and an edge's own shift is against the mean potential at the cores of the host's atoms beyond the dopant's neighbours. A share on an atom is that of the weight within all the atoms' spheres. Carriers count as free where over half of their orbital (or 35%, if that gives a whole number of them) lies on the host's few states nearest the edge, or nearly all on its nearest dozen, and the edge itself holds some. Two filled orbitals that share one such state evenly count as one. The plane waves reach 430 eV, with the PAW files Ga_d_GW, O_GW and Se_GW. The array folds host states near the conduction edge onto each other, and the dopant's self-consistent potential mixes them. The scattering potential is the root-mean-square matrix element between those that first become nearly level, about 1.21 eV from the edge and 0.67 Å⁻¹ apart, times the cell's volume. Where a second band is nearly level at the same wavevector, the mean includes the element with it too, which may be zero by symmetry. In the Born approximation the rate of scattering between them goes as its square. It isn't a mobility, and says nothing of scattering between other states. It's left out where the dopant mixes them strongly with further levels. Levels are from the doped cell's valence edge, and their ranges are over the k-points that were run. The dopant's own are the states with over a quarter of their weight on it, within the energies that were looked at.", "known_error": "Which of a dopant's carriers are bound, and its own levels, weren't checked against measurements, and one dopant in a cell can't be a mixture of charge states. Mo on 6.25% of In₂O₃'s In sites has no free electrons here in HSE06, though measured Mo-doped films have 2 to 5×10²⁰ cm⁻³. In our tests on F in ZnO and Al in Si, a cutoff of 620 eV with finer grids moved the meta-GGAs' change of gap, Fermi level and mass by at most 1%. For Al in 54 atoms of Si, a finer k-mesh moved HSE06's by 3%, 1% and under 1%. The array's shape matters. For 147 dopants in two shapes of cell, scaled to one concentration, r²SCAN's change of gap differed by a median of 0.012 eV (28% of it), and for one in ten by over 0.04 eV, or more than its own size. ", "HSE06, a screened hybrid": {"k_mesh": "2×2×2, shifted off Γ", "spin": "It was started with a moment, and the array's moments are all parallel. An edge's level is the two spins' mean.", "outcome": "It gives no free carriers.", "moment_bohr_magnetons": {"cell": 1.0, "in_the_dopant's_sphere": 0.47, "in_its_neighbours'": 0.28}, "undoped_gap_eV": 4.149, "gap_change_eV": 0.259, "conduction_edge": {"shift_eV": 0.267, "weight_kept_percent": 85, "on_the_dopant_percent": 1.6, "split_in_the_minority_spin_between": [{"shift_eV": -3.221, "weight_percent": 12}, {"shift_eV": 0.275, "weight_percent": 85}], "minority_spin_over_majority_eV": 0.017}, "valence_edge": {"shift_eV": 0.008, "weight_kept_percent": 90, "on_the_dopant_percent": 0.2, "split_in_the_majority_spin_between": [{"shift_eV": -0.072, "weight_percent": 13}, {"shift_eV": 0.03, "weight_percent": 70}], "minority_spin_over_majority_eV": 0.019}, "gap_between_the_cell's_filled_and_empty_bands_at_the_k_points_run_eV": 2.195, "scattering_potential_for_electrons_eV_ang3": 62.0, "impurity_bands_in_the_gap": [{"spin": "majority", "range_at_its_few_k_points_eV": [0.47, 0.9], "on_the_dopant_percent": 16, "on_its_neighbours_percent": 65, "can_hold_electrons": 1}, {"spin": "minority", "range_at_its_few_k_points_eV": [0.92, 1.33], "on_the_dopant_percent": 17, "on_its_neighbours_percent": 66, "can_hold_electrons": 1}, {"spin": "majority", "range_at_its_few_k_points_eV": [1.86, 1.93], "on_the_dopant_percent": 47, "on_its_neighbours_percent": 38, "can_hold_electrons": 1}, {"spin": "minority", "range_at_its_few_k_points_eV": [4.13, 4.2], "on_the_dopant_percent": 56, "on_its_neighbours_percent": 31, "can_hold_electrons": 1}], "dopant's_own_levels": [{"shell": "p", "spin": "majority", "range_at_its_few_k_points_eV": [1.87, 1.93], "on_the_dopant_percent": 47}, {"shell": "p", "spin": "minority", "range_at_its_few_k_points_eV": [4.13, 4.2], "on_the_dopant_percent": 56}, {"shell": "p", "spin": "majority", "range_at_its_few_k_points_eV": [5.58, 6.27], "on_the_dopant_percent": 41}, {"shell": "p", "spin": "minority", "range_at_its_few_k_points_eV": [5.79, 6.46], "on_the_dopant_percent": 39}], "energies_looked_at_eV": [-1.1, 7.9], "notes": ["The cell's own gap is narrower than that between these edges, since other states lie between them.", "Its k-mesh is too coarse to give a wide band's mean level or filling, and may part one such band into several entries."]}, "r²SCAN, a meta-GGA": {"k_mesh": "4×4×4, shifted off Γ", "spin": "It was started with a moment, and the array's moments are all parallel. An edge's level is the two spins' mean.", "outcome": "It gives no free carriers.", "moment_bohr_magnetons": {"cell": 1.0, "in_the_dopant's_sphere": 0.44, "in_its_neighbours'": 0.3}, "undoped_gap_eV": 2.964, "gap_change_eV": 0.277, "conduction_edge": {"shift_eV": 0.283, "weight_kept_percent": 79, "on_the_dopant_percent": 2.5, "split_in_the_minority_spin_between": [{"shift_eV": -2.338, "weight_percent": 15}, {"shift_eV": 0.294, "weight_percent": 79}], "minority_spin_over_majority_eV": 0.022}, "valence_edge": {"shift_eV": 0.005, "weight_kept_percent": 90, "on_the_dopant_percent": 0.2, "split_in_the_majority_spin_between": [{"shift_eV": -0.073, "weight_percent": 9}, {"shift_eV": 0.021, "weight_percent": 74}], "minority_spin_over_majority_eV": 0.017}, "gap_between_the_cell's_filled_and_empty_bands_at_the_k_points_run_eV": 1.251, "conduction_band_at_the_level_that_one_electron_for_each_dopant_would_reach": {"slope_over_the_undoped_band's": 0.78, "with_only_the_seven_nearest_put_down_to_the_array": 0.74, "with_the_array's_own_slowing": 0.59, "weight_kept_percent": 60, "on_the_dopant_percent": 14.0, "mostly_in_its_shell": "p", "on_the_replaced_atom_when_undoped_percent": 2.0}, "scattering_potential_for_electrons_eV_ang3": 62.0, "impurity_bands_in_the_gap": [{"spin": "majority", "mean_eV": 0.58, "range_eV": [0.25, 0.68], "filled_percent": 100, "on_the_dopant_percent": 15, "on_its_neighbours_percent": 64, "can_hold_electrons": 1}, {"spin": "minority", "mean_eV": 0.94, "range_eV": [0.62, 1.04], "filled_percent": 100, "on_the_dopant_percent": 16, "on_its_neighbours_percent": 65, "can_hold_electrons": 1}, {"spin": "majority", "mean_eV": 1.79, "range_eV": [1.75, 1.82], "filled_percent": 100, "on_the_dopant_percent": 46, "on_its_neighbours_percent": 39, "can_hold_electrons": 1}, {"spin": "minority", "mean_eV": 3.12, "range_eV": [3.07, 3.15], "filled_percent": 0, "on_the_dopant_percent": 53, "on_its_neighbours_percent": 33, "can_hold_electrons": 1}], "dopant's_own_levels": [{"shell": "p", "lies": "in the gap", "spin": "majority", "mean_eV": 1.79, "range_eV": [1.75, 1.82], "filled_percent": 100, "on_the_dopant_percent": 46}, {"shell": "p", "lies": "in the gap", "spin": "minority", "mean_eV": 3.12, "range_eV": [3.07, 3.15], "filled_percent": 0, "on_the_dopant_percent": 53}, {"shell": "p", "lies": "in the conduction band", "spin": "majority", "mean_eV": 4.79, "range_eV": [4.36, 5.32], "filled_percent": 0, "on_the_dopant_percent": 39}, {"shell": "p", "lies": "in the conduction band", "spin": "minority", "mean_eV": 5.03, "range_eV": [4.57, 5.48], "filled_percent": 0, "on_the_dopant_percent": 39}], "energies_looked_at_eV": [-1.1, 6.7], "notes": ["The cell's own gap is narrower than that between these edges, since other states lie between them."]}, "TASK, a meta-GGA made for band gaps": {"k_mesh": "4×4×4, shifted off Γ", "spin": "It was started with a moment, and the array's moments are all parallel. An edge's level is the two spins' mean.", "outcome": "It gives no free carriers.", "moment_bohr_magnetons": {"cell": 1.0, "in_the_dopant's_sphere": 0.47, "in_its_neighbours'": 0.3}, "undoped_gap_eV": 4.058, "gap_change_eV": 0.244, "conduction_edge": {"shift_eV": 0.252, "weight_kept_percent": 86, "on_the_dopant_percent": 1.2, "split_in_the_minority_spin_between": [{"shift_eV": -3.226, "weight_percent": 11}, {"shift_eV": 0.26, "weight_percent": 86}], "minority_spin_over_majority_eV": 0.017}, "valence_edge": {"shift_eV": 0.008, "weight_kept_percent": 90, "on_the_dopant_percent": 0.2, "split_in_the_majority_spin_between": [{"shift_eV": -0.081, "weight_percent": 10}, {"shift_eV": 0.028, "weight_percent": 73}], "minority_spin_over_majority_eV": 0.018}, "gap_between_the_cell's_filled_and_empty_bands_at_the_k_points_run_eV": 1.291, "scattering_potential_for_electrons_eV_ang3": 68.0, "impurity_bands_in_the_gap": [{"spin": "majority", "mean_eV": 0.7, "range_eV": [0.41, 0.8], "filled_percent": 100, "on_the_dopant_percent": 15, "on_its_neighbours_percent": 66, "can_hold_electrons": 1}, {"spin": "minority", "mean_eV": 1.1, "range_eV": [0.82, 1.19], "filled_percent": 100, "on_the_dopant_percent": 16, "on_its_neighbours_percent": 67, "can_hold_electrons": 1}, {"spin": "majority", "mean_eV": 1.99, "range_eV": [1.95, 2.02], "filled_percent": 100, "on_the_dopant_percent": 47, "on_its_neighbours_percent": 39, "can_hold_electrons": 1}, {"spin": "minority", "mean_eV": 3.34, "range_eV": [3.31, 3.37], "filled_percent": 0, "on_the_dopant_percent": 54, "on_its_neighbours_percent": 34, "can_hold_electrons": 1}], "dopant's_own_levels": [{"shell": "p", "lies": "in the gap", "spin": "majority", "mean_eV": 1.99, "range_eV": [1.96, 2.02], "filled_percent": 100, "on_the_dopant_percent": 47}, {"shell": "p", "lies": "in the gap", "spin": "minority", "mean_eV": 3.34, "range_eV": [3.31, 3.37], "filled_percent": 0, "on_the_dopant_percent": 54}, {"shell": "p", "lies": "in the conduction band", "spin": "majority", "mean_eV": 5.32, "range_eV": [4.94, 5.75], "filled_percent": 0, "on_the_dopant_percent": 42}, {"shell": "p", "lies": "in the conduction band", "spin": "minority", "mean_eV": 5.68, "range_eV": [5.22, 6.27], "filled_percent": 0, "on_the_dopant_percent": 42}], "energies_looked_at_eV": [-1.1, 7.8], "notes": ["The cell's own gap is narrower than that between these edges, since other states lie between them."]}, "LAK, a meta-GGA made for gaps and bonding": {"k_mesh": "4×4×4, shifted off Γ", "spin": "It was started with a moment, and the array's moments are all parallel. An edge's level is the two spins' mean.", "outcome": "It gives no free carriers.", "moment_bohr_magnetons": {"cell": 1.0, "in_the_dopant's_sphere": 0.46, "in_its_neighbours'": 0.3}, "undoped_gap_eV": 3.243, "gap_change_eV": 0.277, "conduction_edge": {"shift_eV": 0.283, "weight_kept_percent": 81, "on_the_dopant_percent": 2.0, "split_in_the_minority_spin_between": [{"shift_eV": -2.483, "weight_percent": 14}, {"shift_eV": 0.293, "weight_percent": 81}], "minority_spin_over_majority_eV": 0.02}, "valence_edge": {"shift_eV": 0.007, "weight_kept_percent": 90, "on_the_dopant_percent": 0.2, "split_in_the_majority_spin_between": [{"shift_eV": -0.169, "weight_percent": 8}, {"shift_eV": -0.076, "weight_percent": 9}, {"shift_eV": 0.026, "weight_percent": 73}], "minority_spin_over_majority_eV": 0.017}, "gap_between_the_cell's_filled_and_empty_bands_at_the_k_points_run_eV": 1.551, "scattering_potential_for_electrons_eV_ang3": 64.0, "impurity_bands_in_the_gap": [{"spin": "majority", "mean_eV": 0.63, "range_eV": [0.31, 0.73], "filled_percent": 100, "on_the_dopant_percent": 15, "on_its_neighbours_percent": 65, "can_hold_electrons": 1}, {"spin": "minority", "mean_eV": 1.06, "range_eV": [0.75, 1.15], "filled_percent": 100, "on_the_dopant_percent": 17, "on_its_neighbours_percent": 66, "can_hold_electrons": 1}, {"spin": "majority", "mean_eV": 1.76, "range_eV": [1.72, 1.79], "filled_percent": 100, "on_the_dopant_percent": 45, "on_its_neighbours_percent": 40, "can_hold_electrons": 1}, {"spin": "minority", "mean_eV": 3.38, "range_eV": [3.34, 3.41], "filled_percent": 0, "on_the_dopant_percent": 55, "on_its_neighbours_percent": 32, "can_hold_electrons": 1}], "dopant's_own_levels": [{"shell": "p", "lies": "in the gap", "spin": "majority", "mean_eV": 1.76, "range_eV": [1.72, 1.79], "filled_percent": 100, "on_the_dopant_percent": 45}, {"shell": "p", "lies": "in the gap", "spin": "minority", "mean_eV": 3.38, "range_eV": [3.34, 3.41], "filled_percent": 0, "on_the_dopant_percent": 55}, {"shell": "p", "lies": "in the conduction band", "spin": "majority", "mean_eV": 4.97, "range_eV": [4.49, 5.56], "filled_percent": 0, "on_the_dopant_percent": 40}, {"shell": "p", "lies": "in the conduction band", "spin": "minority", "mean_eV": 5.23, "range_eV": [4.75, 5.71], "filled_percent": 0, "on_the_dopant_percent": 38}], "energies_looked_at_eV": [-1.1, 7.0], "notes": ["The cell's own gap is narrower than that between these edges, since other states lie between them."]}, "agreement": "The methods agree on the number of free carriers. At the undoped lattice the gap widens in HSE06, r²SCAN, TASK and LAK."}, "run_times": ["PBEsol relaxation of a doped cell in VASP, 24 runs (30 to 60 atoms): 51 to 479 s each on 8 vCPUs (AMD EPYC, Intel Xeon).", "r²SCAN relaxation of a doped cell in VASP, 8 runs (30 to 60 atoms): 1,449 to 9,510 s each on 32 vCPUs (AMD EPYC, Intel Xeon).", "r²SCAN relaxation of a doped cell in VASP, 5 runs (30 atoms): 1,463 to 2,929 s each on 16 vCPUs (AMD EPYC, Intel Xeon).", "r²SCAN stress of the doped cell in VASP (60 atoms): 2,574 s on 32 vCPUs (AMD EPYC).", "r²SCAN stress of the undoped cell in VASP (60 atoms): 1,383 s on 32 vCPUs (AMD EPYC).", "r²SCAN bands of the doped cell in VASP (60 atoms): 1,860 s on 32 vCPUs (AMD EPYC).", "r²SCAN bands of the undoped cell in VASP (60 atoms): 1,016 s on 32 vCPUs (AMD EPYC).", "TASK bands of the doped cell in VASP (60 atoms): 1,819 s on 32 vCPUs (AMD EPYC).", "TASK bands of the undoped cell in VASP (60 atoms): 1,125 s on 32 vCPUs (AMD EPYC).", "LAK bands of the doped cell in VASP (60 atoms): 1,781 s on 32 vCPUs (AMD EPYC).", "LAK bands of the undoped cell in VASP (60 atoms): 1,066 s on 32 vCPUs (AMD EPYC).", "HSE06 bands of the doped cell in VASP (60 atoms): 8,019 s on 32 vCPUs (AMD EPYC).", "HSE06 bands of the undoped cell in VASP (60 atoms): 4,177 s on 32 vCPUs (AMD EPYC)."]}